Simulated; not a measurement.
{"series": "H beside an impurity on one In site of amorphous In₂O₃ (at In12) in a stack of amorphous HfO₂ on amorphous In₂O₃, by the impurity", "what_changes": "the impurity", "about": "These values are gathered from the members' own records, and the series may have further members that aren't given here. A pair of members is compared in the methods that have both. The methods disagree on it if two put it in opposite orders, each by more than any stated margin, and it's otherwise too close to tell if one is within that margin. Signs are counted likewise. A percentage is null where the mean size is within the margin. Agreement between methods doesn't show that they're right.", "quantities": [{"quantity": "the binding energy against the free atoms or radicals, in eV, with the Fermi level at mid-gap in amorphous In₂O₃", "methods_and_checks": ["Plane-wave PAW DFT, with waves that fade out about a cutoff of 510 eV and end at 561, the one k-point (¼, ¼, ¼) and 0.01 eV of Gaussian smearing. The meta-GGA r²SCAN and the screened hybrid HSE06 each relaxed all the atoms, at a fixed lattice. The learned potential PET-MAD proposed the forms. Each defect is in its lowest held charge, and a group such as OH is whole unless a note says otherwise. A layer's band edges are calculated apart, in the same functional on a k-mesh, and lined up by the potential at its inner atoms. They are the bulk material's, and lack a thin layer's confinement, though a monolayer's are those of the lone sheet. A crystal's have r²SCAN's shift from spin–orbit coupling, which nothing else has, and a glass's lie in the tails of its bands. Against 10 measured activation energies of H₂'s reaction with dangling bonds and of the H's loss, with zero-point terms, HSE06 was 0.35 eV off on average (16% of their size). That missed our marks, but beat predicting no change between like cases. The others' mean misses were: HISS 0.36 eV (17%), r²SCAN 0.39 eV (18%). At the Si and Ge of a channel, its barriers counted from H₂ in the gas were on average 0.33 eV too low (21%), and its energies to free an H atom 0.48 eV too high (18%). Some of the measured barriers count from H₂ dissolved in the oxide, which could move that first error by 0.1 eV (6%) either way. Those are all in Si, SiGe, SiC or SiO₂, and no other material's, passivant's or step's energy was checked. r²SCAN's anharmonic X–H stretches were on average 2.6% from 12 measured ones, some of them on free surfaces. That failed our check, as it did no better between like cases than predicting no change. Against 10 measured levels of dangling bonds at Si and SiC under SiO₂, HSE06 was 0.58 eV off on average (28% of the gap). That failed our check, as it did no better between like cases than predicting no change. On Si its +1/0 levels were on average 0.31 eV too low (28%), and its 0/−1 levels 0.13 eV too high (12%). On SiC those of a C adatom over a second-layer C, which may not be the measured centre, were 2.01 eV too high (62%). Against 46 measured levels of main-group defects in bulk crystals, placed in the middle of such stacks' channels, HSE06 gave a value for 43, and was 0.13 eV off on average (7% of the gap). That missed our marks, but beat predicting no change between like cases. Against 24 measured levels of transition metals placed likewise, HSE06 was 0.18 eV off on average (13% of the gap). That passed our check. Against 9 measured levels in insulators, which are less surely assigned, HSE06 gave a value for 7, and was 0.54 eV off on average (8% of the insulator's calculated gap), mostly too low. That missed our marks, but beat predicting no change between like cases. Against 36 measured valence offsets at insulators, HSE06 was 0.73 eV off on average (36% of their size), mostly too low. That missed our marks, but beat predicting no change between like cases. HSE06's isotropic hyperfine couplings were a median of 22% from 9 measured ones. That missed our marks, but beat predicting no change between like cases."], "members": [{"member": "Al", "note": "At mid-gap HSE06 has the charge +2 when bare, and +3 with the passivant. Bare: In HSE06's charge +2 the stack's own anions have bonded to each other (O107–O197), which takes two holes. A level that makes such a bond may be the stack's own, and the search reaches it beside only some defects. With the passivant: In charge +1 the atoms ended in different forms in HSE06 and r²SCAN, so part of their difference is one of structure. With the passivant: In HSE06's charge +3 the stack's own anions have bonded to each other (O107–O197), which takes two holes. A level that makes such a bond may be the stack's own, and the search reaches it beside only some defects.", "HSE06": 4.64, "HISS": 4.74, "r²SCAN": 4.35}, {"member": "Cu", "note": "At mid-gap HSE06 has the charge +2 when bare, and +3 with the passivant. Bare: In HSE06 these atoms have left their sites in the clean stack, by up to 2.2 Å: in charge +4, O111; in charge +3, +2 and +1, In5 and O111; in charge 0 and −1, O220. The energies and levels of such a charge include that rearrangement. Bare: In charge +3 the atoms ended in different forms in HSE06 and r²SCAN, so part of their difference is one of structure. Bare: In HSE06's charge +4, +3, +2 and +1 the stack's own anions have bonded to each other (O61–O107, O61–O111 and O111–O220), which takes two holes. A level that makes such a bond may be the stack's own, and the search reaches it beside only some defects. With the passivant: In HSE06 these atoms have left their sites in the clean stack, by up to 2.2 Å: in charge +4, +3 and +2, O111. The energies and levels of such a charge include that rearrangement. With the passivant: In charge +2 and +1 the atoms ended in different forms in HSE06 and r²SCAN, so part of their difference is one of structure. With the passivant: In HSE06's charge +3 and +2 the stack has rebonded well beyond the defect, and an atom over 5 Å away has moved by over 1 Å. Its energy and levels include that rearrangement. With the passivant: In HSE06's charge +4 and +3 the stack's own anions have bonded to each other (O111–O220), which takes two holes. A level that makes such a bond may be the stack's own, and the search reaches it beside only some defects. ", "HSE06": 4.62, "HISS": 4.82, "r²SCAN": 4.51}, {"member": "Fe", "note": "At mid-gap HSE06 has the charge +3 when bare, and +4 with the passivant. Bare: In HSE06 these atoms have left their sites in the clean stack, by up to 1.9 Å: in charge +4, +3 and +2, In5 and O61. The energies and levels of such a charge include that rearrangement. Bare: In charge +2 the atoms ended in different forms in HSE06 and r²SCAN, so part of their difference is one of structure. Bare: In HSE06's charge +4, +3 and +2 the stack has rebonded well beyond the defect, and an atom over 5 Å away has moved by over 1 Å. Its energy and levels include that rearrangement. Bare: In HSE06's charge +3 and +2 the stack's own anions have bonded to each other (O61–O128), which takes two holes. A level that makes such a bond may be the stack's own, and the search reaches it beside only some defects. With the passivant: In HSE06 these atoms have left their sites in the clean stack, by up to 1.9 Å: in charge +4 and +3, In5 and O61. The energies and levels of such a charge include that rearrangement. With the passivant: In charge +3 the atoms ended in different forms in HSE06 and r²SCAN, so part of their difference is one of structure. With the passivant: In HSE06's charge +4 and +3 the stack has rebonded well beyond the defect, and an atom over 5 Å away has moved by over 1 Å. Its energy and levels include that rearrangement. With the passivant: In HSE06's charge +4 and +3 the stack's own anions have bonded to each other (O61–O128), which takes two holes. A level that makes such a bond may be the stack's own, and the search reaches it beside only some defects. "}, {"member": "Ga", "note": "At mid-gap HSE06 has the charge +2 when bare, and +3 with the passivant. Bare: In HSE06's charge +2 the stack's own anions have bonded to each other (O107–O197), which takes two holes. A level that makes such a bond may be the stack's own, and the search reaches it beside only some defects. With the passivant: In HSE06's charge +3 the stack's own anions have bonded to each other (O107–O197), which takes two holes. A level that makes such a bond may be the stack's own, and the search reaches it beside only some defects.", "HSE06": 4.42, "r²SCAN": 4.4}, {"member": "Ge", "note": "At mid-gap HSE06 has the charge +3 when bare, and +4 with the passivant. Bare: In HSE06 these atoms have left their sites in the clean stack, by up to 3.8 Å: in charge +3, O61; in charge +1, In5 and O61. The energies and levels of such a charge include that rearrangement. Bare: In HSE06's charge +3 the stack's own anions have bonded to each other (O107–O197), which takes two holes. A level that makes such a bond may be the stack's own, and the search reaches it beside only some defects. With the passivant: In charge +2 the atoms ended in different forms in HSE06 and r²SCAN, so part of their difference is one of structure. With the passivant: In HSE06's charge +4 the stack's own anions have bonded to each other (O107–O197), which takes two holes. A level that makes such a bond may be the stack's own, and the search reaches it beside only some defects.", "HISS": 4.57, "r²SCAN": 4.24}, {"member": "Hf", "note": "At mid-gap HSE06 has the charge +1 when bare, and +2 with the passivant. Bare: In HSE06 these atoms have left their sites in the clean stack, by up to 2.0 Å: in charge +3, In5 and O61. The energies and levels of such a charge include that rearrangement. Bare: In charge +2 the atoms ended in different forms in HSE06 and r²SCAN, so part of their difference is one of structure. Bare: In HSE06's charge +3 the stack has rebonded well beyond the defect, and an atom over 5 Å away has moved by over 1 Å. Its energy and levels include that rearrangement. Bare: In HSE06's charge +3 the stack's own anions have bonded to each other (O61–O128), which takes two holes. A level that makes such a bond may be the stack's own, and the search reaches it beside only some defects. With the passivant: In HSE06 these atoms have left their sites in the clean stack, by up to 1.6 Å: in charge +4, In5. The energies and levels of such a charge include that rearrangement. With the passivant: In charge +4 the atoms ended in different forms in HSE06 and r²SCAN, so part of their difference is one of structure. With the passivant: In HSE06's charge +4 the stack has rebonded well beyond the defect, and an atom over 5 Å away has moved by over 1 Å. Its energy and levels include that rearrangement. With the passivant: In HSE06's charge +4 the stack's own anions have bonded to each other (O61–O128), which takes two holes. A level that makes such a bond may be the stack's own, and the search reaches it beside only some defects.", "HSE06": 4.54, "HISS": 4.77, "r²SCAN": 4.15}, {"member": "Mg", "note": "At mid-gap HSE06 has the charge +1 when bare, and +2 with the passivant. Bare: In HSE06 these atoms have left their sites in the clean stack, by up to 2.0 Å: in charge +1, In5 and In44. The energies and levels of such a charge include that rearrangement. Bare: In charge 0 the atoms ended in different forms in HSE06 and r²SCAN, so part of their difference is one of structure. Bare: In HSE06's charge +1 the stack has rebonded well beyond the defect, and an atom over 5 Å away has moved by over 1 Å. Its energy and levels include that rearrangement. Bare: In HSE06's charge +1 the stack's own anions have bonded to each other (O61–O202), which takes two holes. A level that makes such a bond may be the stack's own, and the search reaches it beside only some defects. With the passivant: In charge +2 the atoms ended in different forms in HSE06 and r²SCAN, so part of their difference is one of structure. With the passivant: In HSE06's charge +2 the stack's own anions have bonded to each other (O107–O197), which takes two holes. A level that makes such a bond may be the stack's own, and the search reaches it beside only some defects.", "HSE06": 5.08, "HISS": 5.43}, {"member": "Si", "note": "At mid-gap HSE06 has the charge +3 when bare, and +4 with the passivant. Bare: In HSE06 these atoms have left their sites in the clean stack, by up to 3.8 Å: in charge +3 and +2, O61; in charge +1, In5 and O61. The energies and levels of such a charge include that rearrangement. Bare: In HSE06's charge +3 the stack's own anions have bonded to each other (O107–O197), which takes two holes. A level that makes such a bond may be the stack's own, and the search reaches it beside only some defects. With the passivant: In HSE06 these atoms have left their sites in the clean stack, by up to 1.5 Å: in charge +4, O61. The energies and levels of such a charge include that rearrangement. With the passivant: In HSE06's charge +4 the stack's own anions have bonded to each other (O107–O197), which takes two holes. A level that makes such a bond may be the stack's own, and the search reaches it beside only some defects.", "HSE06": 4.59, "HISS": 4.64, "r²SCAN": 4.18}, {"member": "Sn", "note": "At mid-gap HSE06 has the charge +3 when bare, and +2 with the passivant. Bare: In HSE06 these atoms have left their sites in the clean stack, by up to 1.9 Å: in charge +3 and +2, In5. The energies and levels of such a charge include that rearrangement. Bare: In charge +3 the atoms ended in different forms in HSE06 and r²SCAN, so part of their difference is one of structure. Bare: In HSE06's charge +3 and +2 the stack has rebonded well beyond the defect, and an atom over 5 Å away has moved by over 1 Å. Its energy and levels include that rearrangement. Bare: In HSE06's charge +3 the stack's own anions have bonded to each other (O61–O128), which takes two holes. A level that makes such a bond may be the stack's own, and the search reaches it beside only some defects. With the passivant: In HSE06 these atoms have left their sites in the clean stack, by up to 1.8 Å: in charge +4, In5. The energies and levels of such a charge include that rearrangement. With the passivant: In charge +2 the atoms ended in different forms in HSE06 and r²SCAN, so part of their difference is one of structure. With the passivant: In HSE06's charge +4 the stack has rebonded well beyond the defect, and an atom over 5 Å away has moved by over 1 Å. Its energy and levels include that rearrangement. With the passivant: In HSE06's charge +4 the stack's own anions have bonded to each other (O61–O128), which takes two holes. A level that makes such a bond may be the stack's own, and the search reaches it beside only some defects.", "HISS": 4.72, "r²SCAN": 4.25}, {"member": "Ti", "note": "At mid-gap HSE06 has the charge +3 when bare, and +4 with the passivant. Bare: In HSE06's charge +3 the stack's own anions have bonded to each other (O107–O197), which takes two holes. A level that makes such a bond may be the stack's own, and the search reaches it beside only some defects. With the passivant: In HSE06's charge +4 the stack's own anions have bonded to each other (O107–O197), which takes two holes. A level that makes such a bond may be the stack's own, and the search reaches it beside only some defects.", "HSE06": 4.43, "HISS": 4.46, "r²SCAN": 4.38}, {"member": "Zn", "note": "At mid-gap HSE06 has the charge +1 when bare, and +2 with the passivant. Bare: In HSE06 these atoms have left their sites in the clean stack, by up to 2.0 Å: in charge +2 and +1, In5 and In44; in charge 0, In5. The energies and levels of such a charge include that rearrangement. Bare: In HSE06's charge +2 and +1 the stack has rebonded well beyond the defect, and an atom over 5 Å away has moved by over 1 Å. Its energy and levels include that rearrangement. Bare: In HSE06's charge +2 and +1 the stack's own anions have bonded to each other (O61–O202), which takes two holes. A level that makes such a bond may be the stack's own, and the search reaches it beside only some defects. With the passivant: In HSE06's charge +2 the stack's own anions have bonded to each other (O107–O197), which takes two holes. A level that makes such a bond may be the stack's own, and the search reaches it beside only some defects.", "HSE06": 5.11, "HISS": 5.31, "r²SCAN": 4.87}]}, {"quantity": "the energy that passivation takes up, in eV, with atoms exchanged with their elements and the Fermi level at mid-gap in amorphous In₂O₃"}, {"quantity": "the level +3/+2 with the passivant, in eV over the valence edge of amorphous In₂O₃", "methods_and_checks": ["Plane-wave PAW DFT, with waves that fade out about a cutoff of 510 eV and end at 561, the one k-point (¼, ¼, ¼) and 0.01 eV of Gaussian smearing. The meta-GGA r²SCAN and the screened hybrid HSE06 each relaxed all the atoms, at a fixed lattice. The learned potential PET-MAD proposed the forms. Each defect is in its lowest held charge, and a group such as OH is whole unless a note says otherwise. A layer's band edges are calculated apart, in the same functional on a k-mesh, and lined up by the potential at its inner atoms. They are the bulk material's, and lack a thin layer's confinement, though a monolayer's are those of the lone sheet. A crystal's have r²SCAN's shift from spin–orbit coupling, which nothing else has, and a glass's lie in the tails of its bands. Against 10 measured activation energies of H₂'s reaction with dangling bonds and of the H's loss, with zero-point terms, HSE06 was 0.35 eV off on average (16% of their size). That missed our marks, but beat predicting no change between like cases. The others' mean misses were: HISS 0.36 eV (17%), r²SCAN 0.39 eV (18%). At the Si and Ge of a channel, its barriers counted from H₂ in the gas were on average 0.33 eV too low (21%), and its energies to free an H atom 0.48 eV too high (18%). Some of the measured barriers count from H₂ dissolved in the oxide, which could move that first error by 0.1 eV (6%) either way. Those are all in Si, SiGe, SiC or SiO₂, and no other material's, passivant's or step's energy was checked. r²SCAN's anharmonic X–H stretches were on average 2.6% from 12 measured ones, some of them on free surfaces. That failed our check, as it did no better between like cases than predicting no change. Against 10 measured levels of dangling bonds at Si and SiC under SiO₂, HSE06 was 0.58 eV off on average (28% of the gap). That failed our check, as it did no better between like cases than predicting no change. On Si its +1/0 levels were on average 0.31 eV too low (28%), and its 0/−1 levels 0.13 eV too high (12%). On SiC those of a C adatom over a second-layer C, which may not be the measured centre, were 2.01 eV too high (62%). Against 46 measured levels of main-group defects in bulk crystals, placed in the middle of such stacks' channels, HSE06 gave a value for 43, and was 0.13 eV off on average (7% of the gap). That missed our marks, but beat predicting no change between like cases. Against 24 measured levels of transition metals placed likewise, HSE06 was 0.18 eV off on average (13% of the gap). That passed our check. Against 9 measured levels in insulators, which are less surely assigned, HSE06 gave a value for 7, and was 0.54 eV off on average (8% of the insulator's calculated gap), mostly too low. That missed our marks, but beat predicting no change between like cases. Against 36 measured valence offsets at insulators, HSE06 was 0.73 eV off on average (36% of their size), mostly too low. That missed our marks, but beat predicting no change between like cases. HSE06's isotropic hyperfine couplings were a median of 22% from 9 measured ones. That missed our marks, but beat predicting no change between like cases."], "members": [{"member": "Al", "note": "In HSE06 these two charges are never the lowest together. Bare: In HSE06's charge +2 the stack's own anions have bonded to each other (O107–O197), which takes two holes. A level that makes such a bond may be the stack's own, and the search reaches it beside only some defects. With the passivant: In charge +1 the atoms ended in different forms in HSE06 and r²SCAN, so part of their difference is one of structure. With the passivant: In HSE06's charge +3 the stack's own anions have bonded to each other (O107–O197), which takes two holes. A level that makes such a bond may be the stack's own, and the search reaches it beside only some defects.", "HSE06": 2.11, "HISS": 2.69, "TASK": 1.06, "r²SCAN": 1.06}, {"member": "Cu", "note": "In HSE06 these two charges are never the lowest together. Bare: In HSE06 these atoms have left their sites in the clean stack, by up to 2.2 Å: in charge +4, O111; in charge +3, +2 and +1, In5 and O111; in charge 0 and −1, O220. The energies and levels of such a charge include that rearrangement. Bare: In charge +3 the atoms ended in different forms in HSE06 and r²SCAN, so part of their difference is one of structure. Bare: In HSE06's charge +4, +3, +2 and +1 the stack's own anions have bonded to each other (O61–O107, O61–O111 and O111–O220), which takes two holes. A level that makes such a bond may be the stack's own, and the search reaches it beside only some defects. With the passivant: In HSE06 these atoms have left their sites in the clean stack, by up to 2.2 Å: in charge +4, +3 and +2, O111. The energies and levels of such a charge include that rearrangement. With the passivant: In charge +2 and +1 the atoms ended in different forms in HSE06 and r²SCAN, so part of their difference is one of structure. With the passivant: In HSE06's charge +3 and +2 the stack has rebonded well beyond the defect, and an atom over 5 Å away has moved by over 1 Å. Its energy and levels include that rearrangement. With the passivant: In HSE06's charge +4 and +3 the stack's own anions have bonded to each other (O111–O220), which takes two holes. A level that makes such a bond may be the stack's own, and the search reaches it beside only some defects. ", "HSE06": 1.41, "HISS": 1.63, "TASK": 1.19, "r²SCAN": 0.97}, {"member": "Fe", "note": "In HSE06 these two charges are never the lowest together. Bare: In HSE06 these atoms have left their sites in the clean stack, by up to 1.9 Å: in charge +4, +3 and +2, In5 and O61. The energies and levels of such a charge include that rearrangement. Bare: In charge +2 the atoms ended in different forms in HSE06 and r²SCAN, so part of their difference is one of structure. Bare: In HSE06's charge +4, +3 and +2 the stack has rebonded well beyond the defect, and an atom over 5 Å away has moved by over 1 Å. Its energy and levels include that rearrangement. Bare: In HSE06's charge +3 and +2 the stack's own anions have bonded to each other (O61–O128), which takes two holes. A level that makes such a bond may be the stack's own, and the search reaches it beside only some defects. With the passivant: In HSE06 these atoms have left their sites in the clean stack, by up to 1.9 Å: in charge +4 and +3, In5 and O61. The energies and levels of such a charge include that rearrangement. With the passivant: In charge +3 the atoms ended in different forms in HSE06 and r²SCAN, so part of their difference is one of structure. With the passivant: In HSE06's charge +4 and +3 the stack has rebonded well beyond the defect, and an atom over 5 Å away has moved by over 1 Å. Its energy and levels include that rearrangement. With the passivant: In HSE06's charge +4 and +3 the stack's own anions have bonded to each other (O61–O128), which takes two holes. A level that makes such a bond may be the stack's own, and the search reaches it beside only some defects. ", "HSE06": 1.4, "HISS": 2.2, "TASK": 0.54, "r²SCAN": -0.02}, {"member": "Ga", "note": "In HSE06 these two charges are never the lowest together. Bare: In HSE06's charge +2 the stack's own anions have bonded to each other (O107–O197), which takes two holes. A level that makes such a bond may be the stack's own, and the search reaches it beside only some defects. With the passivant: In HSE06's charge +3 the stack's own anions have bonded to each other (O107–O197), which takes two holes. A level that makes such a bond may be the stack's own, and the search reaches it beside only some defects.", "HSE06": 1.91, "HISS": 2.43, "TASK": 0.81, "r²SCAN": 0.8}, {"member": "Hf", "note": "In HSE06 these two charges are never the lowest together. Bare: In HSE06 these atoms have left their sites in the clean stack, by up to 2.0 Å: in charge +3, In5 and O61. The energies and levels of such a charge include that rearrangement. Bare: In charge +2 the atoms ended in different forms in HSE06 and r²SCAN, so part of their difference is one of structure. Bare: In HSE06's charge +3 the stack has rebonded well beyond the defect, and an atom over 5 Å away has moved by over 1 Å. Its energy and levels include that rearrangement. Bare: In HSE06's charge +3 the stack's own anions have bonded to each other (O61–O128), which takes two holes. A level that makes such a bond may be the stack's own, and the search reaches it beside only some defects. With the passivant: In HSE06 these atoms have left their sites in the clean stack, by up to 1.6 Å: in charge +4, In5. The energies and levels of such a charge include that rearrangement. With the passivant: In charge +4 the atoms ended in different forms in HSE06 and r²SCAN, so part of their difference is one of structure. With the passivant: In HSE06's charge +4 the stack has rebonded well beyond the defect, and an atom over 5 Å away has moved by over 1 Å. Its energy and levels include that rearrangement. With the passivant: In HSE06's charge +4 the stack's own anions have bonded to each other (O61–O128), which takes two holes. A level that makes such a bond may be the stack's own, and the search reaches it beside only some defects.", "HSE06": -0.01, "HISS": 0.3, "TASK": -0.56, "r²SCAN": -0.54}, {"member": "Sn", "note": "In HSE06 these two charges are never the lowest together. Bare: In HSE06 these atoms have left their sites in the clean stack, by up to 1.9 Å: in charge +3 and +2, In5. The energies and levels of such a charge include that rearrangement. Bare: In charge +3 the atoms ended in different forms in HSE06 and r²SCAN, so part of their difference is one of structure. Bare: In HSE06's charge +3 and +2 the stack has rebonded well beyond the defect, and an atom over 5 Å away has moved by over 1 Å. Its energy and levels include that rearrangement. Bare: In HSE06's charge +3 the stack's own anions have bonded to each other (O61–O128), which takes two holes. A level that makes such a bond may be the stack's own, and the search reaches it beside only some defects. With the passivant: In HSE06 these atoms have left their sites in the clean stack, by up to 1.8 Å: in charge +4, In5. The energies and levels of such a charge include that rearrangement. With the passivant: In charge +2 the atoms ended in different forms in HSE06 and r²SCAN, so part of their difference is one of structure. With the passivant: In HSE06's charge +4 the stack has rebonded well beyond the defect, and an atom over 5 Å away has moved by over 1 Å. Its energy and levels include that rearrangement. With the passivant: In HSE06's charge +4 the stack's own anions have bonded to each other (O61–O128), which takes two holes. A level that makes such a bond may be the stack's own, and the search reaches it beside only some defects.", "HSE06": 0.18, "HISS": 0.6, "TASK": -0.44, "r²SCAN": -0.41}], "agreement": {"margin": 0.05, "HISS against HSE06": {"on_each_member's_sign": {"agree": 5, "disagree": 0, "too_close_to_tell": 1}, "on_each_pair's_order": {"agree": 14, "disagree": 0, "too_close_to_tell": 1}, "mean_difference": 0.475, "mean_absolute_difference_as_percent_of_the_mean_size": 40.6, "mean_absolute_difference_in_changes_between_members_as_percent_of_their_mean_size": 24.1}, "TASK against HSE06": {"on_each_member's_sign": {"agree": 4, "disagree": 1, "too_close_to_tell": 1}, "on_each_pair's_order": {"agree": 12, "disagree": 2, "too_close_to_tell": 1}, "mean_difference": -0.733, "mean_absolute_difference_as_percent_of_the_mean_size": 62.7, "mean_absolute_difference_in_changes_between_members_as_percent_of_their_mean_size": 38.9}, "r²SCAN against HSE06": {"on_each_member's_sign": {"agree": 3, "disagree": 1, "too_close_to_tell": 2}, "on_each_pair's_order": {"agree": 13, "disagree": 1, "too_close_to_tell": 1}, "mean_difference": -0.857, "mean_absolute_difference_as_percent_of_the_mean_size": 73.2, "mean_absolute_difference_in_changes_between_members_as_percent_of_their_mean_size": 44.9}}}, {"quantity": "the level +3/+1 with the passivant, in eV over the valence edge of amorphous In₂O₃", "methods_and_checks": ["Plane-wave PAW DFT, with waves that fade out about a cutoff of 510 eV and end at 561, the one k-point (¼, ¼, ¼) and 0.01 eV of Gaussian smearing. The meta-GGA r²SCAN and the screened hybrid HSE06 each relaxed all the atoms, at a fixed lattice. The learned potential PET-MAD proposed the forms. Each defect is in its lowest held charge, and a group such as OH is whole unless a note says otherwise. A layer's band edges are calculated apart, in the same functional on a k-mesh, and lined up by the potential at its inner atoms. They are the bulk material's, and lack a thin layer's confinement, though a monolayer's are those of the lone sheet. A crystal's have r²SCAN's shift from spin–orbit coupling, which nothing else has, and a glass's lie in the tails of its bands. Against 10 measured activation energies of H₂'s reaction with dangling bonds and of the H's loss, with zero-point terms, HSE06 was 0.35 eV off on average (16% of their size). That missed our marks, but beat predicting no change between like cases. The others' mean misses were: HISS 0.36 eV (17%), r²SCAN 0.39 eV (18%). At the Si and Ge of a channel, its barriers counted from H₂ in the gas were on average 0.33 eV too low (21%), and its energies to free an H atom 0.48 eV too high (18%). Some of the measured barriers count from H₂ dissolved in the oxide, which could move that first error by 0.1 eV (6%) either way. Those are all in Si, SiGe, SiC or SiO₂, and no other material's, passivant's or step's energy was checked. r²SCAN's anharmonic X–H stretches were on average 2.6% from 12 measured ones, some of them on free surfaces. That failed our check, as it did no better between like cases than predicting no change. Against 10 measured levels of dangling bonds at Si and SiC under SiO₂, HSE06 was 0.58 eV off on average (28% of the gap). That failed our check, as it did no better between like cases than predicting no change. On Si its +1/0 levels were on average 0.31 eV too low (28%), and its 0/−1 levels 0.13 eV too high (12%). On SiC those of a C adatom over a second-layer C, which may not be the measured centre, were 2.01 eV too high (62%). Against 46 measured levels of main-group defects in bulk crystals, placed in the middle of such stacks' channels, HSE06 gave a value for 43, and was 0.13 eV off on average (7% of the gap). That missed our marks, but beat predicting no change between like cases. Against 24 measured levels of transition metals placed likewise, HSE06 was 0.18 eV off on average (13% of the gap). That passed our check. Against 9 measured levels in insulators, which are less surely assigned, HSE06 gave a value for 7, and was 0.54 eV off on average (8% of the insulator's calculated gap), mostly too low. That missed our marks, but beat predicting no change between like cases. Against 36 measured valence offsets at insulators, HSE06 was 0.73 eV off on average (36% of their size), mostly too low. That missed our marks, but beat predicting no change between like cases. HSE06's isotropic hyperfine couplings were a median of 22% from 9 measured ones. That missed our marks, but beat predicting no change between like cases."], "members": [{"member": "Al", "note": "Bare: In HSE06's charge +2 the stack's own anions have bonded to each other (O107–O197), which takes two holes. A level that makes such a bond may be the stack's own, and the search reaches it beside only some defects. With the passivant: In charge +1 the atoms ended in different forms in HSE06 and r²SCAN, so part of their difference is one of structure. With the passivant: In HSE06's charge +3 the stack's own anions have bonded to each other (O107–O197), which takes two holes. A level that makes such a bond may be the stack's own, and the search reaches it beside only some defects.", "HSE06": 1.46, "HISS": 1.94, "TASK": 0.5, "r²SCAN": 0.6}, {"member": "Cu", "note": "Bare: In HSE06 these atoms have left their sites in the clean stack, by up to 2.2 Å: in charge +4, O111; in charge +3, +2 and +1, In5 and O111; in charge 0 and −1, O220. The energies and levels of such a charge include that rearrangement. Bare: In charge +3 the atoms ended in different forms in HSE06 and r²SCAN, so part of their difference is one of structure. Bare: In HSE06's charge +4, +3, +2 and +1 the stack's own anions have bonded to each other (O61–O107, O61–O111 and O111–O220), which takes two holes. A level that makes such a bond may be the stack's own, and the search reaches it beside only some defects. With the passivant: In HSE06 these atoms have left their sites in the clean stack, by up to 2.2 Å: in charge +4, +3 and +2, O111. The energies and levels of such a charge include that rearrangement. With the passivant: In charge +2 and +1 the atoms ended in different forms in HSE06 and r²SCAN, so part of their difference is one of structure. With the passivant: In HSE06's charge +3 and +2 the stack has rebonded well beyond the defect, and an atom over 5 Å away has moved by over 1 Å. Its energy and levels include that rearrangement. With the passivant: In HSE06's charge +4 and +3 the stack's own anions have bonded to each other (O111–O220), which takes two holes. A level that makes such a bond may be the stack's own, and the search reaches it beside only some defects. ", "HSE06": 1.2, "HISS": 1.66, "TASK": 0.33, "r²SCAN": 0.32}, {"member": "Fe", "note": "Bare: In HSE06 these atoms have left their sites in the clean stack, by up to 1.9 Å: in charge +4, +3 and +2, In5 and O61. The energies and levels of such a charge include that rearrangement. Bare: In charge +2 the atoms ended in different forms in HSE06 and r²SCAN, so part of their difference is one of structure. Bare: In HSE06's charge +4, +3 and +2 the stack has rebonded well beyond the defect, and an atom over 5 Å away has moved by over 1 Å. Its energy and levels include that rearrangement. Bare: In HSE06's charge +3 and +2 the stack's own anions have bonded to each other (O61–O128), which takes two holes. A level that makes such a bond may be the stack's own, and the search reaches it beside only some defects. With the passivant: In HSE06 these atoms have left their sites in the clean stack, by up to 1.9 Å: in charge +4 and +3, In5 and O61. The energies and levels of such a charge include that rearrangement. With the passivant: In charge +3 the atoms ended in different forms in HSE06 and r²SCAN, so part of their difference is one of structure. With the passivant: In HSE06's charge +4 and +3 the stack has rebonded well beyond the defect, and an atom over 5 Å away has moved by over 1 Å. Its energy and levels include that rearrangement. With the passivant: In HSE06's charge +4 and +3 the stack's own anions have bonded to each other (O61–O128), which takes two holes. A level that makes such a bond may be the stack's own, and the search reaches it beside only some defects. ", "HSE06": 1.27, "HISS": 1.72, "TASK": 0.61}, {"member": "Ga", "note": "Bare: In HSE06's charge +2 the stack's own anions have bonded to each other (O107–O197), which takes two holes. A level that makes such a bond may be the stack's own, and the search reaches it beside only some defects. With the passivant: In HSE06's charge +3 the stack's own anions have bonded to each other (O107–O197), which takes two holes. A level that makes such a bond may be the stack's own, and the search reaches it beside only some defects.", "HSE06": 1.31, "HISS": 1.83, "TASK": 0.36, "r²SCAN": 0.44}]}, {"quantity": "the level +2/+1 with the passivant, in eV over the valence edge of amorphous In₂O₃", "methods_and_checks": ["Plane-wave PAW DFT, with waves that fade out about a cutoff of 510 eV and end at 561, the one k-point (¼, ¼, ¼) and 0.01 eV of Gaussian smearing. The meta-GGA r²SCAN and the screened hybrid HSE06 each relaxed all the atoms, at a fixed lattice. The learned potential PET-MAD proposed the forms. Each defect is in its lowest held charge, and a group such as OH is whole unless a note says otherwise. A layer's band edges are calculated apart, in the same functional on a k-mesh, and lined up by the potential at its inner atoms. They are the bulk material's, and lack a thin layer's confinement, though a monolayer's are those of the lone sheet. A crystal's have r²SCAN's shift from spin–orbit coupling, which nothing else has, and a glass's lie in the tails of its bands. Against 10 measured activation energies of H₂'s reaction with dangling bonds and of the H's loss, with zero-point terms, HSE06 was 0.35 eV off on average (16% of their size). That missed our marks, but beat predicting no change between like cases. The others' mean misses were: HISS 0.36 eV (17%), r²SCAN 0.39 eV (18%). At the Si and Ge of a channel, its barriers counted from H₂ in the gas were on average 0.33 eV too low (21%), and its energies to free an H atom 0.48 eV too high (18%). Some of the measured barriers count from H₂ dissolved in the oxide, which could move that first error by 0.1 eV (6%) either way. Those are all in Si, SiGe, SiC or SiO₂, and no other material's, passivant's or step's energy was checked. r²SCAN's anharmonic X–H stretches were on average 2.6% from 12 measured ones, some of them on free surfaces. That failed our check, as it did no better between like cases than predicting no change. Against 10 measured levels of dangling bonds at Si and SiC under SiO₂, HSE06 was 0.58 eV off on average (28% of the gap). That failed our check, as it did no better between like cases than predicting no change. On Si its +1/0 levels were on average 0.31 eV too low (28%), and its 0/−1 levels 0.13 eV too high (12%). On SiC those of a C adatom over a second-layer C, which may not be the measured centre, were 2.01 eV too high (62%). Against 46 measured levels of main-group defects in bulk crystals, placed in the middle of such stacks' channels, HSE06 gave a value for 43, and was 0.13 eV off on average (7% of the gap). That missed our marks, but beat predicting no change between like cases. Against 24 measured levels of transition metals placed likewise, HSE06 was 0.18 eV off on average (13% of the gap). That passed our check. Against 9 measured levels in insulators, which are less surely assigned, HSE06 gave a value for 7, and was 0.54 eV off on average (8% of the insulator's calculated gap), mostly too low. That missed our marks, but beat predicting no change between like cases. Against 36 measured valence offsets at insulators, HSE06 was 0.73 eV off on average (36% of their size), mostly too low. That missed our marks, but beat predicting no change between like cases. HSE06's isotropic hyperfine couplings were a median of 22% from 9 measured ones. That missed our marks, but beat predicting no change between like cases."], "members": [{"member": "Al", "note": "In HSE06 these two charges are never the lowest together. Bare: In HSE06's charge +2 the stack's own anions have bonded to each other (O107–O197), which takes two holes. A level that makes such a bond may be the stack's own, and the search reaches it beside only some defects. With the passivant: In charge +1 the atoms ended in different forms in HSE06 and r²SCAN, so part of their difference is one of structure. With the passivant: In HSE06's charge +3 the stack's own anions have bonded to each other (O107–O197), which takes two holes. A level that makes such a bond may be the stack's own, and the search reaches it beside only some defects.", "HSE06": 0.81, "HISS": 1.19, "TASK": -0.06, "r²SCAN": 0.15}, {"member": "Cu", "note": "In HSE06 these two charges are never the lowest together. Bare: In HSE06 these atoms have left their sites in the clean stack, by up to 2.2 Å: in charge +4, O111; in charge +3, +2 and +1, In5 and O111; in charge 0 and −1, O220. The energies and levels of such a charge include that rearrangement. Bare: In charge +3 the atoms ended in different forms in HSE06 and r²SCAN, so part of their difference is one of structure. Bare: In HSE06's charge +4, +3, +2 and +1 the stack's own anions have bonded to each other (O61–O107, O61–O111 and O111–O220), which takes two holes. A level that makes such a bond may be the stack's own, and the search reaches it beside only some defects. With the passivant: In HSE06 these atoms have left their sites in the clean stack, by up to 2.2 Å: in charge +4, +3 and +2, O111. The energies and levels of such a charge include that rearrangement. With the passivant: In charge +2 and +1 the atoms ended in different forms in HSE06 and r²SCAN, so part of their difference is one of structure. With the passivant: In HSE06's charge +3 and +2 the stack has rebonded well beyond the defect, and an atom over 5 Å away has moved by over 1 Å. Its energy and levels include that rearrangement. With the passivant: In HSE06's charge +4 and +3 the stack's own anions have bonded to each other (O111–O220), which takes two holes. A level that makes such a bond may be the stack's own, and the search reaches it beside only some defects. ", "r²SCAN": -0.32}, {"member": "Fe", "note": "In HSE06 these two charges are never the lowest together. Bare: In HSE06 these atoms have left their sites in the clean stack, by up to 1.9 Å: in charge +4, +3 and +2, In5 and O61. The energies and levels of such a charge include that rearrangement. Bare: In charge +2 the atoms ended in different forms in HSE06 and r²SCAN, so part of their difference is one of structure. Bare: In HSE06's charge +4, +3 and +2 the stack has rebonded well beyond the defect, and an atom over 5 Å away has moved by over 1 Å. Its energy and levels include that rearrangement. Bare: In HSE06's charge +3 and +2 the stack's own anions have bonded to each other (O61–O128), which takes two holes. A level that makes such a bond may be the stack's own, and the search reaches it beside only some defects. With the passivant: In HSE06 these atoms have left their sites in the clean stack, by up to 1.9 Å: in charge +4 and +3, In5 and O61. The energies and levels of such a charge include that rearrangement. With the passivant: In charge +3 the atoms ended in different forms in HSE06 and r²SCAN, so part of their difference is one of structure. With the passivant: In HSE06's charge +4 and +3 the stack has rebonded well beyond the defect, and an atom over 5 Å away has moved by over 1 Å. Its energy and levels include that rearrangement. With the passivant: In HSE06's charge +4 and +3 the stack's own anions have bonded to each other (O61–O128), which takes two holes. A level that makes such a bond may be the stack's own, and the search reaches it beside only some defects. ", "HSE06": 1.14, "HISS": 1.23, "TASK": 0.67, "r²SCAN": 1.07}, {"member": "Ga", "note": "In HSE06 these two charges are never the lowest together. Bare: In HSE06's charge +2 the stack's own anions have bonded to each other (O107–O197), which takes two holes. A level that makes such a bond may be the stack's own, and the search reaches it beside only some defects. With the passivant: In HSE06's charge +3 the stack's own anions have bonded to each other (O107–O197), which takes two holes. A level that makes such a bond may be the stack's own, and the search reaches it beside only some defects.", "HSE06": 0.71, "HISS": 1.23, "TASK": -0.08, "r²SCAN": 0.07}, {"member": "Mg", "note": "In HSE06 these two charges are never the lowest together. Bare: In HSE06 these atoms have left their sites in the clean stack, by up to 2.0 Å: in charge +1, In5 and In44. The energies and levels of such a charge include that rearrangement. Bare: In charge 0 the atoms ended in different forms in HSE06 and r²SCAN, so part of their difference is one of structure. Bare: In HSE06's charge +1 the stack has rebonded well beyond the defect, and an atom over 5 Å away has moved by over 1 Å. Its energy and levels include that rearrangement. Bare: In HSE06's charge +1 the stack's own anions have bonded to each other (O61–O202), which takes two holes. A level that makes such a bond may be the stack's own, and the search reaches it beside only some defects. With the passivant: In charge +2 the atoms ended in different forms in HSE06 and r²SCAN, so part of their difference is one of structure. With the passivant: In HSE06's charge +2 the stack's own anions have bonded to each other (O107–O197), which takes two holes. A level that makes such a bond may be the stack's own, and the search reaches it beside only some defects.", "HSE06": 1.82, "HISS": 2.38, "TASK": 0.21, "r²SCAN": 0.73}]}, {"quantity": "the level +4/+3 with the passivant, in eV over the valence edge of amorphous In₂O₃", "methods_and_checks": ["Plane-wave PAW DFT, with waves that fade out about a cutoff of 510 eV and end at 561, the one k-point (¼, ¼, ¼) and 0.01 eV of Gaussian smearing. The meta-GGA r²SCAN and the screened hybrid HSE06 each relaxed all the atoms, at a fixed lattice. The learned potential PET-MAD proposed the forms. Each defect is in its lowest held charge, and a group such as OH is whole unless a note says otherwise. A layer's band edges are calculated apart, in the same functional on a k-mesh, and lined up by the potential at its inner atoms. They are the bulk material's, and lack a thin layer's confinement, though a monolayer's are those of the lone sheet. A crystal's have r²SCAN's shift from spin–orbit coupling, which nothing else has, and a glass's lie in the tails of its bands. Against 10 measured activation energies of H₂'s reaction with dangling bonds and of the H's loss, with zero-point terms, HSE06 was 0.35 eV off on average (16% of their size). That missed our marks, but beat predicting no change between like cases. The others' mean misses were: HISS 0.36 eV (17%), r²SCAN 0.39 eV (18%). At the Si and Ge of a channel, its barriers counted from H₂ in the gas were on average 0.33 eV too low (21%), and its energies to free an H atom 0.48 eV too high (18%). Some of the measured barriers count from H₂ dissolved in the oxide, which could move that first error by 0.1 eV (6%) either way. Those are all in Si, SiGe, SiC or SiO₂, and no other material's, passivant's or step's energy was checked. r²SCAN's anharmonic X–H stretches were on average 2.6% from 12 measured ones, some of them on free surfaces. That failed our check, as it did no better between like cases than predicting no change. Against 10 measured levels of dangling bonds at Si and SiC under SiO₂, HSE06 was 0.58 eV off on average (28% of the gap). That failed our check, as it did no better between like cases than predicting no change. On Si its +1/0 levels were on average 0.31 eV too low (28%), and its 0/−1 levels 0.13 eV too high (12%). On SiC those of a C adatom over a second-layer C, which may not be the measured centre, were 2.01 eV too high (62%). Against 46 measured levels of main-group defects in bulk crystals, placed in the middle of such stacks' channels, HSE06 gave a value for 43, and was 0.13 eV off on average (7% of the gap). That missed our marks, but beat predicting no change between like cases. Against 24 measured levels of transition metals placed likewise, HSE06 was 0.18 eV off on average (13% of the gap). That passed our check. Against 9 measured levels in insulators, which are less surely assigned, HSE06 gave a value for 7, and was 0.54 eV off on average (8% of the insulator's calculated gap), mostly too low. That missed our marks, but beat predicting no change between like cases. Against 36 measured valence offsets at insulators, HSE06 was 0.73 eV off on average (36% of their size), mostly too low. That missed our marks, but beat predicting no change between like cases. HSE06's isotropic hyperfine couplings were a median of 22% from 9 measured ones. That missed our marks, but beat predicting no change between like cases."], "members": [{"member": "Cu", "note": "Bare: In HSE06 these atoms have left their sites in the clean stack, by up to 2.2 Å: in charge +4, O111; in charge +3, +2 and +1, In5 and O111; in charge 0 and −1, O220. The energies and levels of such a charge include that rearrangement. Bare: In charge +3 the atoms ended in different forms in HSE06 and r²SCAN, so part of their difference is one of structure. Bare: In HSE06's charge +4, +3, +2 and +1 the stack's own anions have bonded to each other (O61–O107, O61–O111 and O111–O220), which takes two holes. A level that makes such a bond may be the stack's own, and the search reaches it beside only some defects. With the passivant: In HSE06 these atoms have left their sites in the clean stack, by up to 2.2 Å: in charge +4, +3 and +2, O111. The energies and levels of such a charge include that rearrangement. With the passivant: In charge +2 and +1 the atoms ended in different forms in HSE06 and r²SCAN, so part of their difference is one of structure. With the passivant: In HSE06's charge +3 and +2 the stack has rebonded well beyond the defect, and an atom over 5 Å away has moved by over 1 Å. Its energy and levels include that rearrangement. With the passivant: In HSE06's charge +4 and +3 the stack's own anions have bonded to each other (O111–O220), which takes two holes. A level that makes such a bond may be the stack's own, and the search reaches it beside only some defects. ", "HSE06": 0.65, "HISS": 1.11, "TASK": -0.07, "r²SCAN": -0.07}, {"member": "Fe", "note": "Bare: In HSE06 these atoms have left their sites in the clean stack, by up to 1.9 Å: in charge +4, +3 and +2, In5 and O61. The energies and levels of such a charge include that rearrangement. Bare: In charge +2 the atoms ended in different forms in HSE06 and r²SCAN, so part of their difference is one of structure. Bare: In HSE06's charge +4, +3 and +2 the stack has rebonded well beyond the defect, and an atom over 5 Å away has moved by over 1 Å. Its energy and levels include that rearrangement. Bare: In HSE06's charge +3 and +2 the stack's own anions have bonded to each other (O61–O128), which takes two holes. A level that makes such a bond may be the stack's own, and the search reaches it beside only some defects. With the passivant: In HSE06 these atoms have left their sites in the clean stack, by up to 1.9 Å: in charge +4 and +3, In5 and O61. The energies and levels of such a charge include that rearrangement. With the passivant: In charge +3 the atoms ended in different forms in HSE06 and r²SCAN, so part of their difference is one of structure. With the passivant: In HSE06's charge +4 and +3 the stack has rebonded well beyond the defect, and an atom over 5 Å away has moved by over 1 Å. Its energy and levels include that rearrangement. With the passivant: In HSE06's charge +4 and +3 the stack's own anions have bonded to each other (O61–O128), which takes two holes. A level that makes such a bond may be the stack's own, and the search reaches it beside only some defects. ", "HSE06": 1.07, "HISS": 1.17, "TASK": 0.56, "r²SCAN": 0.87}, {"member": "Hf", "note": "In HSE06 these two charges are never the lowest together. Bare: In HSE06 these atoms have left their sites in the clean stack, by up to 2.0 Å: in charge +3, In5 and O61. The energies and levels of such a charge include that rearrangement. Bare: In charge +2 the atoms ended in different forms in HSE06 and r²SCAN, so part of their difference is one of structure. Bare: In HSE06's charge +3 the stack has rebonded well beyond the defect, and an atom over 5 Å away has moved by over 1 Å. Its energy and levels include that rearrangement. Bare: In HSE06's charge +3 the stack's own anions have bonded to each other (O61–O128), which takes two holes. A level that makes such a bond may be the stack's own, and the search reaches it beside only some defects. With the passivant: In HSE06 these atoms have left their sites in the clean stack, by up to 1.6 Å: in charge +4, In5. The energies and levels of such a charge include that rearrangement. With the passivant: In charge +4 the atoms ended in different forms in HSE06 and r²SCAN, so part of their difference is one of structure. With the passivant: In HSE06's charge +4 the stack has rebonded well beyond the defect, and an atom over 5 Å away has moved by over 1 Å. Its energy and levels include that rearrangement. With the passivant: In HSE06's charge +4 the stack's own anions have bonded to each other (O61–O128), which takes two holes. A level that makes such a bond may be the stack's own, and the search reaches it beside only some defects.", "HSE06": 1.87, "HISS": 2.44, "TASK": 0.78, "r²SCAN": 0.74}, {"member": "Sn", "note": "In HSE06 these two charges are never the lowest together. Bare: In HSE06 these atoms have left their sites in the clean stack, by up to 1.9 Å: in charge +3 and +2, In5. The energies and levels of such a charge include that rearrangement. Bare: In charge +3 the atoms ended in different forms in HSE06 and r²SCAN, so part of their difference is one of structure. Bare: In HSE06's charge +3 and +2 the stack has rebonded well beyond the defect, and an atom over 5 Å away has moved by over 1 Å. Its energy and levels include that rearrangement. Bare: In HSE06's charge +3 the stack's own anions have bonded to each other (O61–O128), which takes two holes. A level that makes such a bond may be the stack's own, and the search reaches it beside only some defects. With the passivant: In HSE06 these atoms have left their sites in the clean stack, by up to 1.8 Å: in charge +4, In5. The energies and levels of such a charge include that rearrangement. With the passivant: In charge +2 the atoms ended in different forms in HSE06 and r²SCAN, so part of their difference is one of structure. With the passivant: In HSE06's charge +4 the stack has rebonded well beyond the defect, and an atom over 5 Å away has moved by over 1 Å. Its energy and levels include that rearrangement. With the passivant: In HSE06's charge +4 the stack's own anions have bonded to each other (O61–O128), which takes two holes. A level that makes such a bond may be the stack's own, and the search reaches it beside only some defects.", "HSE06": 1.77, "HISS": 2.2, "TASK": 1.13, "r²SCAN": 0.84}], "agreement": {"margin": 0.05, "HISS against HSE06": {"on_each_member's_sign": {"agree": 4, "disagree": 0}, "on_each_pair's_order": {"agree": 6, "disagree": 0}, "mean_difference": 0.39, "mean_absolute_difference_as_percent_of_the_mean_size": 29.1, "mean_absolute_difference_in_changes_between_members_as_percent_of_their_mean_size": 33.0}, "TASK against HSE06": {"on_each_member's_sign": {"agree": 3, "disagree": 1}, "on_each_pair's_order": {"agree": 5, "disagree": 1}, "mean_difference": -0.74, "mean_absolute_difference_as_percent_of_the_mean_size": 55.2, "mean_absolute_difference_in_changes_between_members_as_percent_of_their_mean_size": 41.7}, "r²SCAN against HSE06": {"on_each_member's_sign": {"agree": 3, "disagree": 1}, "on_each_pair's_order": {"agree": 3, "disagree": 2, "too_close_to_tell": 1}, "mean_difference": -0.745, "mean_absolute_difference_as_percent_of_the_mean_size": 55.6, "mean_absolute_difference_in_changes_between_members_as_percent_of_their_mean_size": 68.8}}}, {"quantity": "the level +1/0 with the passivant, in eV over the valence edge of amorphous In₂O₃", "methods_and_checks": ["Plane-wave PAW DFT, with waves that fade out about a cutoff of 510 eV and end at 561, the one k-point (¼, ¼, ¼) and 0.01 eV of Gaussian smearing. The meta-GGA r²SCAN and the screened hybrid HSE06 each relaxed all the atoms, at a fixed lattice. The learned potential PET-MAD proposed the forms. Each defect is in its lowest held charge, and a group such as OH is whole unless a note says otherwise. A layer's band edges are calculated apart, in the same functional on a k-mesh, and lined up by the potential at its inner atoms. They are the bulk material's, and lack a thin layer's confinement, though a monolayer's are those of the lone sheet. A crystal's have r²SCAN's shift from spin–orbit coupling, which nothing else has, and a glass's lie in the tails of its bands. Against 10 measured activation energies of H₂'s reaction with dangling bonds and of the H's loss, with zero-point terms, HSE06 was 0.35 eV off on average (16% of their size). That missed our marks, but beat predicting no change between like cases. The others' mean misses were: HISS 0.36 eV (17%), r²SCAN 0.39 eV (18%). At the Si and Ge of a channel, its barriers counted from H₂ in the gas were on average 0.33 eV too low (21%), and its energies to free an H atom 0.48 eV too high (18%). Some of the measured barriers count from H₂ dissolved in the oxide, which could move that first error by 0.1 eV (6%) either way. Those are all in Si, SiGe, SiC or SiO₂, and no other material's, passivant's or step's energy was checked. r²SCAN's anharmonic X–H stretches were on average 2.6% from 12 measured ones, some of them on free surfaces. That failed our check, as it did no better between like cases than predicting no change. Against 10 measured levels of dangling bonds at Si and SiC under SiO₂, HSE06 was 0.58 eV off on average (28% of the gap). That failed our check, as it did no better between like cases than predicting no change. On Si its +1/0 levels were on average 0.31 eV too low (28%), and its 0/−1 levels 0.13 eV too high (12%). On SiC those of a C adatom over a second-layer C, which may not be the measured centre, were 2.01 eV too high (62%). Against 46 measured levels of main-group defects in bulk crystals, placed in the middle of such stacks' channels, HSE06 gave a value for 43, and was 0.13 eV off on average (7% of the gap). That missed our marks, but beat predicting no change between like cases. Against 24 measured levels of transition metals placed likewise, HSE06 was 0.18 eV off on average (13% of the gap). That passed our check. Against 9 measured levels in insulators, which are less surely assigned, HSE06 gave a value for 7, and was 0.54 eV off on average (8% of the insulator's calculated gap), mostly too low. That missed our marks, but beat predicting no change between like cases. Against 36 measured valence offsets at insulators, HSE06 was 0.73 eV off on average (36% of their size), mostly too low. That missed our marks, but beat predicting no change between like cases. HSE06's isotropic hyperfine couplings were a median of 22% from 9 measured ones. That missed our marks, but beat predicting no change between like cases."], "members": [{"member": "Cu", "note": "Bare: In HSE06 these atoms have left their sites in the clean stack, by up to 2.2 Å: in charge +4, O111; in charge +3, +2 and +1, In5 and O111; in charge 0 and −1, O220. The energies and levels of such a charge include that rearrangement. Bare: In charge +3 the atoms ended in different forms in HSE06 and r²SCAN, so part of their difference is one of structure. Bare: In HSE06's charge +4, +3, +2 and +1 the stack's own anions have bonded to each other (O61–O107, O61–O111 and O111–O220), which takes two holes. A level that makes such a bond may be the stack's own, and the search reaches it beside only some defects. With the passivant: In HSE06 these atoms have left their sites in the clean stack, by up to 2.2 Å: in charge +4, +3 and +2, O111. The energies and levels of such a charge include that rearrangement. With the passivant: In charge +2 and +1 the atoms ended in different forms in HSE06 and r²SCAN, so part of their difference is one of structure. With the passivant: In HSE06's charge +3 and +2 the stack has rebonded well beyond the defect, and an atom over 5 Å away has moved by over 1 Å. Its energy and levels include that rearrangement. With the passivant: In HSE06's charge +4 and +3 the stack's own anions have bonded to each other (O111–O220), which takes two holes. A level that makes such a bond may be the stack's own, and the search reaches it beside only some defects. ", "HSE06": 1.23, "HISS": 1.46, "TASK": 1.03, "r²SCAN": 0.95}, {"member": "Mg", "note": "In HSE06 these two charges are never the lowest together. Bare: In HSE06 these atoms have left their sites in the clean stack, by up to 2.0 Å: in charge +1, In5 and In44. The energies and levels of such a charge include that rearrangement. Bare: In charge 0 the atoms ended in different forms in HSE06 and r²SCAN, so part of their difference is one of structure. Bare: In HSE06's charge +1 the stack has rebonded well beyond the defect, and an atom over 5 Å away has moved by over 1 Å. Its energy and levels include that rearrangement. Bare: In HSE06's charge +1 the stack's own anions have bonded to each other (O61–O202), which takes two holes. A level that makes such a bond may be the stack's own, and the search reaches it beside only some defects. With the passivant: In charge +2 the atoms ended in different forms in HSE06 and r²SCAN, so part of their difference is one of structure. With the passivant: In HSE06's charge +2 the stack's own anions have bonded to each other (O107–O197), which takes two holes. A level that makes such a bond may be the stack's own, and the search reaches it beside only some defects.", "HSE06": 0.89, "HISS": 1.46, "TASK": 0.1, "r²SCAN": 0.17}], "agreement": {"margin": 0.05, "HISS against HSE06": {"on_each_member's_sign": {"agree": 2, "disagree": 0}, "on_each_pair's_order": {"agree": 0, "disagree": 0, "too_close_to_tell": 1}, "mean_difference": 0.4, "mean_absolute_difference_as_percent_of_the_mean_size": 37.7, "mean_absolute_difference_in_changes_between_members_as_percent_of_their_mean_size": 100.0}, "TASK against HSE06": {"on_each_member's_sign": {"agree": 2, "disagree": 0}, "on_each_pair's_order": {"agree": 1, "disagree": 0}, "mean_difference": -0.495, "mean_absolute_difference_as_percent_of_the_mean_size": 46.7, "mean_absolute_difference_in_changes_between_members_as_percent_of_their_mean_size": 173.5}, "r²SCAN against HSE06": {"on_each_member's_sign": {"agree": 2, "disagree": 0}, "on_each_pair's_order": {"agree": 1, "disagree": 0}, "mean_difference": -0.5, "mean_absolute_difference_as_percent_of_the_mean_size": 47.2, "mean_absolute_difference_in_changes_between_members_as_percent_of_their_mean_size": 129.4}}}, {"quantity": "the level +4/+2 with the passivant, in eV over the valence edge of amorphous In₂O₃", "methods_and_checks": ["Plane-wave PAW DFT, with waves that fade out about a cutoff of 510 eV and end at 561, the one k-point (¼, ¼, ¼) and 0.01 eV of Gaussian smearing. The meta-GGA r²SCAN and the screened hybrid HSE06 each relaxed all the atoms, at a fixed lattice. The learned potential PET-MAD proposed the forms. Each defect is in its lowest held charge, and a group such as OH is whole unless a note says otherwise. A layer's band edges are calculated apart, in the same functional on a k-mesh, and lined up by the potential at its inner atoms. They are the bulk material's, and lack a thin layer's confinement, though a monolayer's are those of the lone sheet. A crystal's have r²SCAN's shift from spin–orbit coupling, which nothing else has, and a glass's lie in the tails of its bands. Against 10 measured activation energies of H₂'s reaction with dangling bonds and of the H's loss, with zero-point terms, HSE06 was 0.35 eV off on average (16% of their size). That missed our marks, but beat predicting no change between like cases. The others' mean misses were: HISS 0.36 eV (17%), r²SCAN 0.39 eV (18%). At the Si and Ge of a channel, its barriers counted from H₂ in the gas were on average 0.33 eV too low (21%), and its energies to free an H atom 0.48 eV too high (18%). Some of the measured barriers count from H₂ dissolved in the oxide, which could move that first error by 0.1 eV (6%) either way. Those are all in Si, SiGe, SiC or SiO₂, and no other material's, passivant's or step's energy was checked. r²SCAN's anharmonic X–H stretches were on average 2.6% from 12 measured ones, some of them on free surfaces. That failed our check, as it did no better between like cases than predicting no change. Against 10 measured levels of dangling bonds at Si and SiC under SiO₂, HSE06 was 0.58 eV off on average (28% of the gap). That failed our check, as it did no better between like cases than predicting no change. On Si its +1/0 levels were on average 0.31 eV too low (28%), and its 0/−1 levels 0.13 eV too high (12%). On SiC those of a C adatom over a second-layer C, which may not be the measured centre, were 2.01 eV too high (62%). Against 46 measured levels of main-group defects in bulk crystals, placed in the middle of such stacks' channels, HSE06 gave a value for 43, and was 0.13 eV off on average (7% of the gap). That missed our marks, but beat predicting no change between like cases. Against 24 measured levels of transition metals placed likewise, HSE06 was 0.18 eV off on average (13% of the gap). That passed our check. Against 9 measured levels in insulators, which are less surely assigned, HSE06 gave a value for 7, and was 0.54 eV off on average (8% of the insulator's calculated gap), mostly too low. That missed our marks, but beat predicting no change between like cases. Against 36 measured valence offsets at insulators, HSE06 was 0.73 eV off on average (36% of their size), mostly too low. That missed our marks, but beat predicting no change between like cases. HSE06's isotropic hyperfine couplings were a median of 22% from 9 measured ones. That missed our marks, but beat predicting no change between like cases."], "members": [{"member": "Fe", "note": "Bare: In HSE06 these atoms have left their sites in the clean stack, by up to 1.9 Å: in charge +4, +3 and +2, In5 and O61. The energies and levels of such a charge include that rearrangement. Bare: In charge +2 the atoms ended in different forms in HSE06 and r²SCAN, so part of their difference is one of structure. Bare: In HSE06's charge +4, +3 and +2 the stack has rebonded well beyond the defect, and an atom over 5 Å away has moved by over 1 Å. Its energy and levels include that rearrangement. Bare: In HSE06's charge +3 and +2 the stack's own anions have bonded to each other (O61–O128), which takes two holes. A level that makes such a bond may be the stack's own, and the search reaches it beside only some defects. With the passivant: In HSE06 these atoms have left their sites in the clean stack, by up to 1.9 Å: in charge +4 and +3, In5 and O61. The energies and levels of such a charge include that rearrangement. With the passivant: In charge +3 the atoms ended in different forms in HSE06 and r²SCAN, so part of their difference is one of structure. With the passivant: In HSE06's charge +4 and +3 the stack has rebonded well beyond the defect, and an atom over 5 Å away has moved by over 1 Å. Its energy and levels include that rearrangement. With the passivant: In HSE06's charge +4 and +3 the stack's own anions have bonded to each other (O61–O128), which takes two holes. A level that makes such a bond may be the stack's own, and the search reaches it beside only some defects. ", "HSE06": 1.24, "TASK": 0.55, "r²SCAN": 0.43}, {"member": "Ge", "note": "Bare: In HSE06 these atoms have left their sites in the clean stack, by up to 3.8 Å: in charge +3, O61; in charge +1, In5 and O61. The energies and levels of such a charge include that rearrangement. Bare: In HSE06's charge +3 the stack's own anions have bonded to each other (O107–O197), which takes two holes. A level that makes such a bond may be the stack's own, and the search reaches it beside only some defects. With the passivant: In charge +2 the atoms ended in different forms in HSE06 and r²SCAN, so part of their difference is one of structure. With the passivant: In HSE06's charge +4 the stack's own anions have bonded to each other (O107–O197), which takes two holes. A level that makes such a bond may be the stack's own, and the search reaches it beside only some defects.", "HSE06": 1.44, "HISS": 1.94, "TASK": 0.58, "r²SCAN": 0.56}, {"member": "Hf", "note": "Bare: In HSE06 these atoms have left their sites in the clean stack, by up to 2.0 Å: in charge +3, In5 and O61. The energies and levels of such a charge include that rearrangement. Bare: In charge +2 the atoms ended in different forms in HSE06 and r²SCAN, so part of their difference is one of structure. Bare: In HSE06's charge +3 the stack has rebonded well beyond the defect, and an atom over 5 Å away has moved by over 1 Å. Its energy and levels include that rearrangement. Bare: In HSE06's charge +3 the stack's own anions have bonded to each other (O61–O128), which takes two holes. A level that makes such a bond may be the stack's own, and the search reaches it beside only some defects. With the passivant: In HSE06 these atoms have left their sites in the clean stack, by up to 1.6 Å: in charge +4, In5. The energies and levels of such a charge include that rearrangement. With the passivant: In charge +4 the atoms ended in different forms in HSE06 and r²SCAN, so part of their difference is one of structure. With the passivant: In HSE06's charge +4 the stack has rebonded well beyond the defect, and an atom over 5 Å away has moved by over 1 Å. Its energy and levels include that rearrangement. With the passivant: In HSE06's charge +4 the stack's own anions have bonded to each other (O61–O128), which takes two holes. A level that makes such a bond may be the stack's own, and the search reaches it beside only some defects.", "HSE06": 0.93, "HISS": 1.37, "TASK": 0.11, "r²SCAN": 0.1}, {"member": "Si", "note": "Bare: In HSE06 these atoms have left their sites in the clean stack, by up to 3.8 Å: in charge +3 and +2, O61; in charge +1, In5 and O61. The energies and levels of such a charge include that rearrangement. Bare: In HSE06's charge +3 the stack's own anions have bonded to each other (O107–O197), which takes two holes. A level that makes such a bond may be the stack's own, and the search reaches it beside only some defects. With the passivant: In HSE06 these atoms have left their sites in the clean stack, by up to 1.5 Å: in charge +4, O61. The energies and levels of such a charge include that rearrangement. With the passivant: In HSE06's charge +4 the stack's own anions have bonded to each other (O107–O197), which takes two holes. A level that makes such a bond may be the stack's own, and the search reaches it beside only some defects.", "HSE06": 1.43, "HISS": 1.86, "TASK": 0.65, "r²SCAN": 0.6}, {"member": "Sn", "note": "Bare: In HSE06 these atoms have left their sites in the clean stack, by up to 1.9 Å: in charge +3 and +2, In5. The energies and levels of such a charge include that rearrangement. Bare: In charge +3 the atoms ended in different forms in HSE06 and r²SCAN, so part of their difference is one of structure. Bare: In HSE06's charge +3 and +2 the stack has rebonded well beyond the defect, and an atom over 5 Å away has moved by over 1 Å. Its energy and levels include that rearrangement. Bare: In HSE06's charge +3 the stack's own anions have bonded to each other (O61–O128), which takes two holes. A level that makes such a bond may be the stack's own, and the search reaches it beside only some defects. With the passivant: In HSE06 these atoms have left their sites in the clean stack, by up to 1.8 Å: in charge +4, In5. The energies and levels of such a charge include that rearrangement. With the passivant: In charge +2 the atoms ended in different forms in HSE06 and r²SCAN, so part of their difference is one of structure. With the passivant: In HSE06's charge +4 the stack has rebonded well beyond the defect, and an atom over 5 Å away has moved by over 1 Å. Its energy and levels include that rearrangement. With the passivant: In HSE06's charge +4 the stack's own anions have bonded to each other (O61–O128), which takes two holes. A level that makes such a bond may be the stack's own, and the search reaches it beside only some defects.", "HSE06": 0.97, "HISS": 1.4, "TASK": 0.35, "r²SCAN": 0.21}, {"member": "Ti", "note": "Bare: In HSE06's charge +3 the stack's own anions have bonded to each other (O107–O197), which takes two holes. A level that makes such a bond may be the stack's own, and the search reaches it beside only some defects. With the passivant: In HSE06's charge +4 the stack's own anions have bonded to each other (O107–O197), which takes two holes. A level that makes such a bond may be the stack's own, and the search reaches it beside only some defects.", "HSE06": 1.3, "HISS": 1.73, "TASK": 0.44, "r²SCAN": 0.45}]}, {"quantity": "the level +2/0 with the passivant, in eV over the valence edge of amorphous In₂O₃", "methods_and_checks": ["Plane-wave PAW DFT, with waves that fade out about a cutoff of 510 eV and end at 561, the one k-point (¼, ¼, ¼) and 0.01 eV of Gaussian smearing. The meta-GGA r²SCAN and the screened hybrid HSE06 each relaxed all the atoms, at a fixed lattice. The learned potential PET-MAD proposed the forms. Each defect is in its lowest held charge, and a group such as OH is whole unless a note says otherwise. A layer's band edges are calculated apart, in the same functional on a k-mesh, and lined up by the potential at its inner atoms. They are the bulk material's, and lack a thin layer's confinement, though a monolayer's are those of the lone sheet. A crystal's have r²SCAN's shift from spin–orbit coupling, which nothing else has, and a glass's lie in the tails of its bands. Against 10 measured activation energies of H₂'s reaction with dangling bonds and of the H's loss, with zero-point terms, HSE06 was 0.35 eV off on average (16% of their size). That missed our marks, but beat predicting no change between like cases. The others' mean misses were: HISS 0.36 eV (17%), r²SCAN 0.39 eV (18%). At the Si and Ge of a channel, its barriers counted from H₂ in the gas were on average 0.33 eV too low (21%), and its energies to free an H atom 0.48 eV too high (18%). Some of the measured barriers count from H₂ dissolved in the oxide, which could move that first error by 0.1 eV (6%) either way. Those are all in Si, SiGe, SiC or SiO₂, and no other material's, passivant's or step's energy was checked. r²SCAN's anharmonic X–H stretches were on average 2.6% from 12 measured ones, some of them on free surfaces. That failed our check, as it did no better between like cases than predicting no change. Against 10 measured levels of dangling bonds at Si and SiC under SiO₂, HSE06 was 0.58 eV off on average (28% of the gap). That failed our check, as it did no better between like cases than predicting no change. On Si its +1/0 levels were on average 0.31 eV too low (28%), and its 0/−1 levels 0.13 eV too high (12%). On SiC those of a C adatom over a second-layer C, which may not be the measured centre, were 2.01 eV too high (62%). Against 46 measured levels of main-group defects in bulk crystals, placed in the middle of such stacks' channels, HSE06 gave a value for 43, and was 0.13 eV off on average (7% of the gap). That missed our marks, but beat predicting no change between like cases. Against 24 measured levels of transition metals placed likewise, HSE06 was 0.18 eV off on average (13% of the gap). That passed our check. Against 9 measured levels in insulators, which are less surely assigned, HSE06 gave a value for 7, and was 0.54 eV off on average (8% of the insulator's calculated gap), mostly too low. That missed our marks, but beat predicting no change between like cases. Against 36 measured valence offsets at insulators, HSE06 was 0.73 eV off on average (36% of their size), mostly too low. That missed our marks, but beat predicting no change between like cases. HSE06's isotropic hyperfine couplings were a median of 22% from 9 measured ones. That missed our marks, but beat predicting no change between like cases."], "members": [{"member": "Mg", "note": "Bare: In HSE06 these atoms have left their sites in the clean stack, by up to 2.0 Å: in charge +1, In5 and In44. The energies and levels of such a charge include that rearrangement. Bare: In charge 0 the atoms ended in different forms in HSE06 and r²SCAN, so part of their difference is one of structure. Bare: In HSE06's charge +1 the stack has rebonded well beyond the defect, and an atom over 5 Å away has moved by over 1 Å. Its energy and levels include that rearrangement. Bare: In HSE06's charge +1 the stack's own anions have bonded to each other (O61–O202), which takes two holes. A level that makes such a bond may be the stack's own, and the search reaches it beside only some defects. With the passivant: In charge +2 the atoms ended in different forms in HSE06 and r²SCAN, so part of their difference is one of structure. With the passivant: In HSE06's charge +2 the stack's own anions have bonded to each other (O107–O197), which takes two holes. A level that makes such a bond may be the stack's own, and the search reaches it beside only some defects.", "HSE06": 1.35, "HISS": 1.92, "TASK": 0.16, "r²SCAN": 0.45}, {"member": "Zn", "note": "Bare: In HSE06 these atoms have left their sites in the clean stack, by up to 2.0 Å: in charge +2 and +1, In5 and In44; in charge 0, In5. The energies and levels of such a charge include that rearrangement. Bare: In HSE06's charge +2 and +1 the stack has rebonded well beyond the defect, and an atom over 5 Å away has moved by over 1 Å. Its energy and levels include that rearrangement. Bare: In HSE06's charge +2 and +1 the stack's own anions have bonded to each other (O61–O202), which takes two holes. A level that makes such a bond may be the stack's own, and the search reaches it beside only some defects. With the passivant: In HSE06's charge +2 the stack's own anions have bonded to each other (O107–O197), which takes two holes. A level that makes such a bond may be the stack's own, and the search reaches it beside only some defects.", "HSE06": 1.3, "HISS": 1.71, "TASK": 0.42, "r²SCAN": 0.48}], "agreement": {"margin": 0.05, "HISS against HSE06": {"on_each_member's_sign": {"agree": 2, "disagree": 0}, "on_each_pair's_order": {"agree": 0, "disagree": 0, "too_close_to_tell": 1}, "mean_difference": 0.49, "mean_absolute_difference_as_percent_of_the_mean_size": 37.0, "mean_absolute_difference_in_changes_between_members_as_percent_of_their_mean_size": 320.0}, "TASK against HSE06": {"on_each_member's_sign": {"agree": 2, "disagree": 0}, "on_each_pair's_order": {"agree": 0, "disagree": 0, "too_close_to_tell": 1}, "mean_difference": -1.04, "mean_absolute_difference_as_percent_of_the_mean_size": 78.1, "mean_absolute_difference_in_changes_between_members_as_percent_of_their_mean_size": 620.0}, "r²SCAN against HSE06": {"on_each_member's_sign": {"agree": 2, "disagree": 0}, "on_each_pair's_order": {"agree": 0, "disagree": 0, "too_close_to_tell": 1}, "mean_difference": -0.86, "mean_absolute_difference_as_percent_of_the_mean_size": 64.9, "mean_absolute_difference_in_changes_between_members_as_percent_of_their_mean_size": 160.0}}}]}